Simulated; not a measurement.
{"formula": "LiEuMo2O8", "space_group": "P2/c", "property": "orbital make-up of the electronic states", "method": {"name": "r²SCAN, with Löwdin's projections of the states", "program": "our DFT code", "known_error": "In our tests on 61 crystals, our DFT code and VASP agreed within 0.05 eV on a centre and 1 point on a share nine times in ten, but another choice of orbitals often changes a share by 10 to 60% of itself, and typically moves a centre by 0.1 eV, or by 0.3 for an early metal's d and 0.7 for a metal's p."}, "notes": ["Our DFT code projects the states on free atoms' orbitals, made orthogonal by Löwdin's method, and our own script averages over energy, so counts and shares are approximate.", "A shell's centre is the mean energy of the middle 80% of its filled states, over all its element's atoms, and its marks are the means around their 10% and 90% points. Its count includes its share of the bonds, so a formally empty shell has one too.", "What a shell has below the lowest energy that is counted, as in the 2s bands of N, O and F, is left out, so its count can be short.", "Energies are from the valence-band top, and states are counted down to −12 eV. A shell may have gaps between its marks, so its centre is a mean and needn't be a level. Weight in a distant band can pull a mark far out, and the centre too.", "The shares of the highest filled and the lowest empty state are means over any states that are degenerate with them. Those within 0.3 eV can differ, since a flatter band nearby can outweigh that state.", "The rest of the states lies in shells that aren't named, such as most elements' outer s, or in no orbital, as between the atoms. Most metals' empty p shells aren't projected on, so their neighbours' counts and shares take in part of that weight.", "The d shell of Eu is wide enough to take in part of the neighbours' states, so its weight in the filled states can be too high.", "These states are calculated without spin–orbit coupling, which would split Eu 4f.", "The remaining notes are on the crystal's structure and ground state.", "r²SCAN puts Eu's filled 4f levels too high, which narrows the gap of a compound of divalent Eu or closes it, and its volume can be 5% too small. It also binds trivalent Eu too weakly, by about 0.6 eV for each Eu atom beyond its usual error, in our test against measurement.", "Beside the open 4f shell of trivalent Ce, Eu or Yb, the gap in r²SCAN usually opens at the 4f levels, and was 4 to 8 times too narrow in our tests on five oxides.", "r²SCAN can choose the wrong magnetic order, or give one to a crystal that really has none."], "caution": "The crystal's structure or ground state is in some doubt; see the notes after the results.", "values": {"filled_shells": {"Eu 5d": {"electrons_per_atom": 1.1, "centre_eV": -3.16, "lower_mark_eV": -5.1, "upper_mark_eV": -1.1}, "Eu 4f": {"electrons_per_atom": 6.2, "centre_eV": -0.9, "lower_mark_eV": -1.8, "upper_mark_eV": -0.2}, "Mo 4d": {"electrons_per_atom": 3.3, "centre_eV": -4.2, "lower_mark_eV": -5.2, "upper_mark_eV": -2.5}, "O 2p": {"electrons_per_atom": 4.8, "centre_eV": -2.39, "lower_mark_eV": -4.8, "upper_mark_eV": -0.7}}, "shares_within_0.3_eV_of_the_valence_band_top_percent": {"Eu 4f": 58, "O 2p": 38, "Mo 4d": 1, "Eu 5d": 1, "the rest": 2}, "shares_within_0.3_eV_of_the_conduction_band_bottom_percent": {"Eu 4f": 85, "O 2p": 11, "Mo 4d": 1, "Eu 5d": 1, "the rest": 2}, "shares_of_the_highest_filled_state_percent": {"O 2p": 57, "Eu 4f": 40, "Eu 5d": 1, "the rest": 2}, "shares_of_the_lowest_empty_state_percent": {"Eu 4f": 92, "O 2p": 4, "Mo 4d": 2, "the rest": 2}, "other_spins_edge_below_the_valence_band_top_eV": 0.38, "other_spins_edge_above_the_conduction_band_bottom_eV": 2.54, "top_and_bottom_have_opposite_spins": false}, "structure": {"cell": {"a": 4.972, "b": 5.957, "c": 10.949, "beta": 112.73}, "sites": [["Li", "2e", 0, 0.2717, 0.25], ["Eu", "2f", 0.5, 0.7952, 0.25], ["Mo", "4g", 0.2658, 0.3163, 0.0257], ["O", "4g", 0.1374, 0.3964, 0.5945], ["O", "4g", 0.213, 0.1302, 0.1391], ["O", "4g", 0.2944, 0.139, 0.9016], ["O", "4g", 0.3673, 0.4165, 0.3824]], "relaxed_in": "r²SCAN", "starting_structure": "a calculated one from the Materials Project"}, "ground_state": {"method": "r²SCAN", "program": "our DFT code", "energy_above_hull_meV_per_atom": 20, "magnetic_order": "ferromagnetic", "kind_of_order_is_decided_in_this_method": false}, "notes_on_the_results": {"notes": ["The remaining notes are on the crystal's structure and ground state.", "The crystal's relaxation moved far from the starting structure.", "Its Eu has a moment of about 6 μB, which marks it as trivalent, or nearly so. The real trivalent ion has no moment in its ground state, since its orbital moment, which is left out here, cancels its spin. r²SCAN also puts its one empty majority-spin 4f level at or just above the Fermi level, which closes any real gap or makes it far too narrow.", "The magnetic order is undecided, since the lowest states are too close to rank with confidence.", "The gap depends on the order: in r²SCAN and on the same k-points, another state, with opposed spins and no net moment, has a gap that is 0.19 eV wider.", "A distortion to a lower symmetry strains the crystal by up to 1.5% and shifts atoms by up to 0.07 Å, which is averaged out in the structure that is given."]}, "run_times": {"this_property": ["Our DFT code, r²SCAN single point with density of states (48 atoms, 90 k-points, 330-point k-mesh for the density of states, spin-polarised): 22 min on 16 vCPUs (Intel Xeon)."]}}